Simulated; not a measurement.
{"material": "Y₀.₅Bi₀.₅Al₀.₇₅Sc₀.₂₅O₃/YSc₀.₂₅In₀.₇₅O₃ on SrTiO₃(001)", "family": "junctions of perovskite oxides", "design": {"substrate": "SrTiO3", "face": "001", "first": "Y0.5Bi0.5Al0.75Sc0.25O3", "second": "YSc0.25In0.75O3"}, "junction": "Y₀.₅Bi₀.₅Al₀.₇₅Sc₀.₂₅O₃/YSc₀.₂₅In₀.₇₅O₃ on SrTiO₃(001)", "structure": "perovskite", "substrate": "SrTiO₃", "face": "(001)", "method": {"program": "dft", "version": "0.2.0 for most permittivities and relaxations of superlattices", "settings": "PAW at 520 eV. Each layer is relaxed in r²SCAN as a strained bulk crystal. Its band edges are those of a dielectric-dependent hybrid, which is PBE0 with its share of exact exchange set once to the inverse of the layer's electronic permittivity in r²SCAN. r²SCAN adds the shifts from a finer k-mesh and from spin–orbit coupling. The potentials at the atoms of an r²SCAN superlattice line up the two layers, whose middles are held while the interfaces relax, and the barriers are the mean of its two interfaces'."}, "check_against_measurements": {"summary": "The barrier for holes was compared with five measured junctions (Schafranek et al., 2011; Treske et al., 2015; Baniecki et al., 2017; Kim et al., 2019; Hoffmann et al., 2026), which are too few for a verdict. Two of the five are photoemission values that their authors think 0.3 and 0.4 eV too small, and two more junctions were left out since laboratories disagree. Its mean error was 0.58 eV in a value, more than the measured values' mean size of 0.34 eV, and 0.43 eV in a change between two junctions, which beats predicting no change (0.73 eV) only through one of the five. Two barriers calculated as 1.1 eV were measured as 0.16 and 0.30 eV, and one calculated as −0.54 eV as 0.15 eV. HSE06, which hadn't been chosen beforehand, did better on the same five, with 0.37 eV in a value and 0.16 eV in a change. The barrier for electrons did worse than predicting no change, with a mean error of 1.2 eV on six junctions, whose values were derived from valence offsets and gaps, or from tunnelling fits that their authors call underestimates (Kim et al., 2017 and 2019; Cho et al., 2021). Alloys and the gaps are unchecked.", "properties": {"barrier for holes": {"bar": "missed, with too few cases, an error in a change of 0.43 eV, against a bar of 0.35 and 0.73 for predicting no change, and an error in a value of 0.58 eV, against a bar of 0.17", "least_change_taken_as_resolved": "0.75 eV"}}, "failed": {"barrier for electrons": "an error in a change of 0.83 eV, against a bar of 0.13 and 0.27 for predicting no change"}}, "warnings": "An alloy is one small ordered cell, the interfaces are undoped, and the atoms don't vibrate. Whether a layer could be grown, or would relax its strain, separate or take another structure, is untested. Each bulk layer keeps a centre of inversion, so a ferroelectric is calculated unpolarised. The superlattice's free planes can polarise. In five junctions with a titanate, barring their moves in the plane changed the r²SCAN line-up by up to 0.05 eV. Relaxed in the DFT code's r²SCAN, eleven alloys' lattice constants lay from 0.1% below to 0.8% above the interpolated ones, so an alloy's strains can be out by that much. Two B cations in equal amounts are in rock-salt order, whose gap may be far from a random alloy's. The layers share an AO plane at one interface and a BO₂ plane at the other, and the barriers are the mean of the two. Those planes leave no charge even where the cations' valences differ, so any electron gas is left out.", "definitions": "The barrier for electrons is the second layer's conduction edge less the first's, and that for holes is the first's valence edge less the second's. Of the four methods, the last is the result, and the only one that the check against measurements speaks of. The substrate only sets the lattice in the plane. Strain is positive under tension, against a lattice that in an alloy is interpolated linearly between calculated ones.", "barriers_from_the_first_layer_into_the_second_eV": {"r²SCAN": {"electrons": -0.07, "holes": 0.356}, "HSE06": {"electrons": -0.024, "holes": 0.514}, "dielectric-dependent hybrid": {"electrons": 0.061, "holes": 0.694}, "that hybrid with spin–orbit coupling": {"electrons": 0.709, "holes": 0.695}}, "calculated_alignment": "straddling (type I)", "layers": [{"material": "Y₀.₅Bi₀.₅Al₀.₇₅Sc₀.₂₅O₃", "is_an_ordered_model_of_an_alloy": true, "strains_along_the_cell_vectors_in_the_plane_percent": [2.68, 2.68], "principal_strains_in_the_plane_percent": [2.68, 2.68], "strain_along_the_growth_percent": -1.87, "mean_bonds_A": {"Al–O": 1.956, "Sc–O": 2.084}, "mean_B_O_B_angles_degrees": {"in the plane": 152.1, "across the plane": 148.9}, "electronic_permittivity_r2scan": 4.93, "share_of_exact_exchange": 0.203, "orbitals_of_the_edges_r2scan": {"valence": {"O 2s": 0.006, "O 2p": 0.796, "Al 3p": 0.007, "Bi 6s": 0.183}, "conduction": {"O 2s": 0.106, "O 2p": 0.104, "Al 3p": 0.036, "Sc 3d": 0.151, "Y 5s": 0.019, "Y 4d": 0.049, "Bi 6p": 0.524}}, "gap_eV": {"r²SCAN": 3.719, "HSE06": 4.405, "dielectric-dependent hybrid": 4.758, "that hybrid with spin–orbit coupling": 4.109}, "structure_before_relaxing_A": {"symbols": ["O", "O", "O", "O", "O", "O", "O", "O", "O", "O", "O", "O", "Al", "Al", "Al", "Sc", "Y", "Bi", "Y", "Bi"], "cell": [[5.524, 0.0, 0.0], [0.0, 5.524, 0.0], [0.0, 0.0, 7.489361]], "positions": [[1.2429, 1.5191, -0.187221], [4.0049, 1.2429, 0.187221], [1.5191, 4.2811, -0.187221], [4.2811, 4.0049, 0.187221], [0.276219, 0.0, 1.87234], [2.485781, 2.762, 1.87234], [1.2429, 1.5191, 3.931901], [4.0049, 1.2429, 3.557459], [1.5191, 4.2811, 3.931901], [4.2811, 4.0049, 3.557459], [-0.276219, 0.0, 5.617021], [3.038219, 2.762, 5.617021], [0.0, 0.0, 0.0], [2.762, 2.762, 0.0], [0.0, 0.0, 3.74468], [2.762, 2.762, 3.74468], [2.762, 0.0, 1.87234], [0.0, 2.762, 1.87234], [2.762, 0.0, 5.617021], [0.0, 2.762, 5.617021]]}, "structure_after_relaxing_A": {"symbols": ["O", "O", "O", "O", "O", "O", "O", "O", "O", "O", "O", "O", "Al", "Al", "Al", "Sc", "Y", "Bi", "Y", "Bi"], "cell": [[5.524, 0.0, 0.0], [0.0, 5.524, 0.0], [-0.023194, -0.071393, 7.466679]], "positions": [[1.167769, 1.49593, 7.129783], [3.904935, 1.126135, 0.371351], [1.595871, 4.326472, 7.095328], [4.333037, 3.956677, 0.336896], [0.517766, 0.091627, 1.834989], [2.299978, 2.950837, 1.752898], [1.069606, 1.512954, 4.072405], [3.913218, 1.002055, 3.381294], [1.587589, 4.450552, 4.085385], [4.4312, 3.939653, 3.394273], [4.983041, -0.16302, 5.63169], [3.200828, 2.50177, 5.713781], [0.0, 0.0, 0.0], [2.762, 2.762, -0.0], [-0.011597, -0.035697, 3.733339], [2.750403, 2.726303, 3.733339], [2.797564, -0.284764, 1.827589], [-0.061264, 2.472592, 1.83262], [2.703243, 0.21337, 5.63909], [0.03807, 2.980014, 5.634058]]}}, {"material": "YSc₀.₂₅In₀.₇₅O₃", "is_an_ordered_model_of_an_alloy": true, "strains_along_the_cell_vectors_in_the_plane_percent": [-2.23, -2.23], "principal_strains_in_the_plane_percent": [-2.23, -2.23], "strain_along_the_growth_percent": 3.58, "mean_bonds_A": {"In–O": 2.156, "Sc–O": 2.097}, "mean_B_O_B_angles_degrees": {"in the plane": 137.5, "across the plane": 136.0}, "electronic_permittivity_r2scan": 4.2, "share_of_exact_exchange": 0.238, "orbitals_of_the_edges_r2scan": {"valence": {"O 2p": 0.923, "In 4d": 0.058, "Y 4d": 0.016}, "conduction": {"O 2s": 0.265, "O 2p": 0.125, "In 5s": 0.306, "Sc 4s": 0.027, "Y 4s": 0.011, "Y 5s": 0.244, "Y 4d": 0.014}}, "gap_eV": {"r²SCAN": 4.005, "HSE06": 4.895, "dielectric-dependent hybrid": 5.514, "that hybrid with spin–orbit coupling": 5.513}, "structure_before_relaxing_A": {"symbols": ["O", "O", "O", "O", "O", "O", "O", "O", "O", "O", "O", "O", "In", "In", "In", "Sc", "Y", "Y", "Y", "Y"], "cell": [[5.524, 0.0, 0.0], [0.0, 5.524, 0.0], [0.0, 0.0, 8.099869]], "positions": [[1.2429, 1.5191, -0.202479], [4.0049, 1.2429, 0.202479], [1.5191, 4.2811, -0.202479], [4.2811, 4.0049, 0.202479], [0.276224, 0.0, 2.024967], [2.485776, 2.762, 2.024967], [1.2429, 1.5191, 4.252414], [4.0049, 1.2429, 3.847455], [1.5191, 4.2811, 4.252414], [4.2811, 4.0049, 3.847455], [-0.276224, 0.0, 6.074902], [3.038224, 2.762, 6.074902], [0.0, 0.0, 0.0], [2.762, 2.762, 0.0], [0.0, 0.0, 4.049935], [2.762, 2.762, 4.049935], [2.762, 0.0, 2.024967], [0.0, 2.762, 2.024967], [2.762, 0.0, 6.074902], [0.0, 2.762, 6.074902]]}, "structure_after_relaxing_A": {"symbols": ["O", "O", "O", "O", "O", "O", "O", "O", "O", "O", "O", "O", "In", "In", "In", "Sc", "Y", "Y", "Y", "Y"], "cell": [[5.524, 0.0, 0.0], [0.0, 5.524, 0.0], [-0.008902, 0.00827, 8.276926]], "positions": [[1.076872, 1.678656, 7.591575], [3.840263, 1.09114, 0.661708], [1.674834, 4.44113, 7.615217], [4.438226, 3.853614, 0.68535], [0.767989, 0.348555, 2.066745], [2.005214, 3.101916, 2.120793], [1.096515, 1.704034, 4.716175], [3.813366, 1.104991, 3.535486], [1.701732, 4.427279, 4.741439], [4.418583, 3.828236, 3.560751], [4.747108, -0.340284, 6.21018], [3.509884, 2.430354, 6.156133], [0.0, -0.0, 0.0], [2.762, 2.762, 0.0], [-0.004451, 0.004135, 4.138463], [2.757549, 2.766135, 4.138463], [2.888339, -0.31923, 2.09732], [-0.129456, 2.446805, 2.115468], [2.626759, 0.3275, 6.179606], [0.120554, 3.085465, 6.161458]]}}], "superlattice": {"thicknesses_A": {"Y₀.₅Bi₀.₅Al₀.₇₅Sc₀.₂₅O₃": 20.5, "YSc₀.₂₅In₀.₇₅O₃": 26.9}, "atoms_held": [1, 3, 6, 8, 11, 14, 17, 20, 23, 26, 29, 31, 34, 36, 39, 42, 45, 48, 51, 53, 56, 59, 63, 66, 70, 73, 76, 79, 82, 85, 89, 92, 95, 98, 102, 105, 108, 111, 115, 118], "structure_before_relaxing_A": {"symbols": ["O", "O", "O", "O", "O", "O", "O", "O", "O", "O", "O", "O", "O", "O", "O", "O", "O", "O", "O", "O", "O", "O", "O", "O", "O", "O", "O", "O", "O", "O", "O", "O", "O", "Al", "Al", "Al", "Al", "Al", "Al", "Al", "Al", "Sc", "Sc", "Sc", "Y", "Y", "Y", "Bi", "Bi", "Bi", "Y", "Y", "Bi", "Bi", "Bi", "O", "O", "O", "O", "O", "O", "O", "O", "O", "O", "O", "O", "O", "O", "O", "O", "O", "O", "O", "O", "O", "O", "O", "O", "O", "O", "O", "O", "O", "O", "O", "O", "O", "O", "O", "O", "O", "O", "O", "In", "In", "In", "In", "In", "In", "In", "In", "In", "In", "Sc", "Sc", "Sc", "Y", "Y", "Y", "Y", "Y", "Y", "Y", "Y", "Y", "Y", "Y", "Y", "Y"], "cell": [[5.524, 0.0, 0.0], [0.0, 5.524, 0.0], [-0.092715, -0.169453, 47.433377]], "positions": [[1.098248, 1.39787, 47.096481], [1.167769, 1.49593, 7.129783], [1.144575, 1.424537, 14.596462], [3.881741, 1.054742, 7.83803], [3.858547, 0.983349, 15.304709], [1.52635, 4.228412, 47.062026], [1.595871, 4.326472, 7.095328], [1.572677, 4.255079, 14.562007], [4.309843, 3.885284, 7.803575], [4.286649, 3.813891, 15.270254], [0.517766, 0.091627, 1.834989], [0.494572, 0.020234, 9.301668], [0.471378, -0.051159, 16.768347], [2.299978, 2.950837, 1.752898], [2.276784, 2.879444, 9.219577], [2.25359, 2.808051, 16.686256], [1.069606, 1.512954, 4.072405], [1.046412, 1.441561, 11.539084], [1.023218, 1.370168, 19.005763], [3.913218, 1.002055, 3.381294], [3.890024, 0.930662, 10.847973], [3.86683, 0.859269, 18.314652], [1.587589, 4.450552, 4.085385], [1.564395, 4.379159, 11.552064], [1.541201, 4.307766, 19.018743], [4.4312, 3.939653, 3.394273], [4.408006, 3.86826, 10.860952], [4.384812, 3.796867, 18.327631], [4.983041, 5.36098, 5.63169], [4.959847, 5.289587, 13.098369], [3.200828, 2.50177, 5.713781], [3.177634, 2.430377, 13.18046], [3.15444, 2.358984, 20.647139], [-0.0, 0.0, 0.0], [5.500806, 5.452607, 7.466679], [5.477612, 5.381214, 14.933358], [2.738806, 2.690607, 7.466679], [2.715612, 2.619214, 14.933358], [5.512403, 5.488303, 3.733339], [5.489209, 5.41691, 11.200018], [5.466015, 5.345517, 18.666697], [2.750403, 2.726303, 3.733339], [2.727209, 2.65491, 11.200018], [2.704015, 2.583517, 18.666697], [2.797564, 5.239236, 1.827589], [2.77437, 5.167843, 9.294268], [2.751176, 5.09645, 16.760947], [5.462736, 2.472592, 1.83262], [5.439542, 2.401199, 9.299299], [5.416348, 2.329806, 16.765978], [2.703243, 0.21337, 5.63909], [2.680049, 0.141977, 13.105769], [0.03807, 2.980014, 5.634058], [0.014876, 2.908621, 13.100737], [-0.008318, 2.837228, 20.567416], [1.019765, 1.476123, 21.917248], [1.010863, 1.484393, 30.194174], [1.001961, 1.492663, 38.4711], [3.774254, 0.896877, 23.264307], [3.765352, 0.905147, 31.541233], [3.75645, 0.913417, 39.818159], [3.840263, 1.09114, 0.661708], [1.617727, 4.238597, 21.94089], [1.608825, 4.246867, 30.217816], [1.599923, 4.255137, 38.494742], [4.372217, 3.659351, 23.287949], [4.363315, 3.667621, 31.564875], [4.354413, 3.675891, 39.841801], [4.438226, 3.853614, 0.68535], [0.70198, 0.154292, 24.669344], [0.693078, 0.162562, 32.94627], [0.684176, 0.170832, 41.223196], [1.939205, 2.907653, 24.723392], [1.930303, 2.915923, 33.000318], [1.921401, 2.924193, 41.277244], [1.030506, 1.509771, 27.318774], [1.021604, 1.518041, 35.5957], [1.012702, 1.526311, 43.872626], [3.747357, 0.910728, 26.138085], [3.738455, 0.918998, 34.415011], [3.729553, 0.927268, 42.691937], [1.635723, 4.233016, 27.344038], [1.626821, 4.241286, 35.620964], [1.617919, 4.249556, 43.89789], [4.352574, 3.633973, 26.16335], [4.343672, 3.642243, 34.440276], [4.33477, 3.650513, 42.717202], [4.690001, 4.981183, 20.535853], [4.681099, 4.989453, 28.812779], [4.672197, 4.997723, 37.089705], [4.663295, 5.005993, 45.366631], [3.443875, 2.236091, 28.758732], [3.434973, 2.244361, 37.035658], [3.426071, 2.252631, 45.312584], [5.457991, 5.329737, 22.602599], [5.449089, 5.338007, 30.879525], [5.440187, 5.346277, 39.156451], [2.695991, 2.567737, 22.602599], [2.687089, 2.576007, 30.879525], [2.678187, 2.584277, 39.156451], [2.762, 2.762, 0.0], [5.45354, 5.333872, 26.741062], [5.444638, 5.342142, 35.017988], [5.435736, 5.350412, 43.294914], [2.69154, 2.571872, 26.741062], [2.682638, 2.580142, 35.017988], [2.673736, 2.588412, 43.294914], [2.82233, 5.010507, 24.699919], [2.813428, 5.018777, 32.976845], [2.804526, 5.027047, 41.253771], [5.328535, 2.252542, 24.718067], [5.319633, 2.260812, 32.994993], [5.310731, 2.269082, 41.271919], [2.569652, 0.124967, 20.505279], [2.56075, 0.133237, 28.782205], [2.551848, 0.141507, 37.059131], [2.542946, 0.149777, 45.336057], [0.054545, 2.891202, 28.764057], [0.045643, 2.899472, 37.040983], [0.036741, 2.907742, 45.317909]]}, "structure_after_relaxing_A": {"symbols": ["O", "O", "O", "O", "O", "O", "O", "O", "O", "O", "O", "O", "O", "O", "O", "O", "O", "O", "O", "O", "O", "O", "O", "O", "O", "O", "O", "O", "O", "O", "O", "O", "O", "Al", "Al", "Al", "Al", "Al", "Al", "Al", "Al", "Sc", "Sc", "Sc", "Y", "Y", "Y", "Bi", "Bi", "Bi", "Y", "Y", "Bi", "Bi", "Bi", "O", "O", "O", "O", "O", "O", "O", "O", "O", "O", "O", "O", "O", "O", "O", "O", "O", "O", "O", "O", "O", "O", "O", "O", "O", "O", "O", "O", "O", "O", "O", "O", "O", "O", "O", "O", "O", "O", "O", "In", "In", "In", "In", "In", "In", "In", "In", "In", "In", "Sc", "Sc", "Sc", "Y", "Y", "Y", "Y", "Y", "Y", "Y", "Y", "Y", "Y", "Y", "Y", "Y"], "cell": [[5.524, 0.0, 0.0], [0.0, 5.524, 0.0], [-0.092715, -0.169453, 47.433377]], "positions": [[0.873988, 1.384805, 46.836066], [1.167769, 1.49593, 7.129783], [1.148427, 1.418197, 14.589232], [3.881741, 1.054742, 7.83803], [3.861038, 0.984384, 15.28859], [1.444742, 4.295743, 46.82024], [1.595871, 4.326472, 7.095328], [1.57033, 4.253362, 14.564085], [4.309843, 3.885284, 7.803575], [4.281808, 3.813436, 15.257247], [0.584414, 0.109307, 1.774289], [0.494572, 0.020234, 9.301668], [0.466353, -0.046092, 16.763505], [2.206709, 2.998319, 1.789344], [2.276784, 2.879444, 9.219577], [2.252506, 2.79851, 16.681775], [1.092884, 1.497155, 4.07616], [1.046412, 1.441561, 11.539084], [0.983918, 1.39423, 19.031318], [3.913111, 0.985299, 3.376199], [3.890024, 0.930662, 10.847973], [3.855639, 0.880587, 18.243125], [1.586976, 4.437048, 4.108124], [1.564395, 4.379159, 11.552064], [1.547679, 4.333938, 18.989419], [4.447956, 3.939286, 3.344345], [4.408006, 3.86826, 10.860952], [4.366119, 3.801333, 18.274621], [4.983315, 5.352665, 5.625072], [4.959847, 5.289587, 13.098369], [3.20134, 2.506277, 5.713341], [3.177634, 2.430377, 13.18046], [3.323996, 2.28922, 20.621151], [-0.034751, -0.028963, -0.140037], [5.500806, 5.452607, 7.466679], [5.475851, 5.382328, 14.927289], [2.738806, 2.690607, 7.466679], [2.706744, 2.615011, 14.927907], [5.530464, 5.487298, 3.71336], [5.489209, 5.41691, 11.200018], [5.428581, 5.33848, 18.647761], [2.773247, 2.717684, 3.740522], [2.727209, 2.65491, 11.200018], [2.710802, 2.607173, 18.654359], [2.821357, 5.233333, 1.840386], [2.77437, 5.167843, 9.294268], [2.735686, 5.096081, 16.734135], [5.509254, 2.462926, 1.784105], [5.439542, 2.401199, 9.299299], [5.387308, 2.330111, 16.741913], [2.706188, 0.214294, 5.639531], [2.680049, 0.141977, 13.105769], [0.064528, 2.987474, 5.624229], [0.014876, 2.908621, 13.100737], [-0.024465, 2.781646, 20.536865], [1.059218, 1.486619, 21.996957], [1.010863, 1.484393, 30.194174], [1.002427, 1.489794, 38.468372], [3.87115, 0.932453, 23.32244], [3.765352, 0.905147, 31.541233], [3.758064, 0.92456, 39.825565], [3.878283, 0.933646, 0.286188], [1.854098, 4.400447, 22.168861], [1.608825, 4.246867, 30.217816], [1.595336, 4.257612, 38.497573], [4.450742, 3.649312, 23.304382], [4.363315, 3.667621, 31.564875], [4.340326, 3.685611, 39.854131], [4.530715, 3.901066, 0.274779], [0.733298, 0.159459, 24.720273], [0.693078, 0.162562, 32.94627], [0.682202, 0.179355, 41.24001], [1.959797, 2.910339, 24.771303], [1.930303, 2.915923, 33.000318], [1.895534, 2.930082, 41.276106], [1.026289, 1.51969, 27.327011], [1.021604, 1.518041, 35.5957], [0.983188, 1.534864, 43.913398], [3.74472, 0.909444, 26.167742], [3.738455, 0.918998, 34.415011], [3.725339, 0.933917, 42.688422], [1.628299, 4.22692, 27.377302], [1.626821, 4.241286, 35.620964], [1.608201, 4.243459, 43.939657], [4.353751, 3.641188, 26.185092], [4.343672, 3.642243, 34.440276], [4.303143, 3.668162, 42.732839], [4.826971, 5.209566, 20.510534], [4.677511, 4.99152, 28.826937], [4.672197, 4.997723, 37.089705], [4.725134, 5.058731, 45.426392], [3.447476, 2.238967, 28.774737], [3.434973, 2.244361, 37.035658], [3.371539, 2.260464, 45.238005], [5.523635, 5.307997, 22.645128], [5.449089, 5.338007, 30.879525], [5.439706, 5.349275, 39.165273], [2.700116, 2.567068, 22.734168], [2.687089, 2.576007, 30.879525], [2.671506, 2.587059, 39.154698], [2.789081, 2.743291, -0.215061], [5.458122, 5.334159, 26.764282], [5.444638, 5.342142, 35.017988], [5.432493, 5.35324, 43.32208], [2.700806, 2.580071, 26.773564], [2.682638, 2.580142, 35.017988], [2.621122, 2.576024, 43.264257], [2.843773, 5.023378, 24.688772], [2.813428, 5.018777, 32.976845], [2.804799, 5.031127, 41.255354], [5.345605, 2.240017, 24.77557], [5.319633, 2.260812, 32.994993], [5.279323, 2.270563, 41.290789], [2.622858, 0.095995, 20.518314], [2.563183, 0.135975, 28.790418], [2.551848, 0.141507, 37.059131], [2.557281, 0.103848, 45.386191], [0.058532, 2.897093, 28.776113], [0.045643, 2.899472, 37.040983], [-0.006554, 2.915767, 45.37972]]}}, "run_times": ["r²SCAN relaxation of a strained layer in the DFT code, 4 runs (20 atoms): 32 to 98 s each on 16 vCPUs (AMD EPYC).", "r²SCAN bands and permittivity of a strained layer in the DFT code, 2 runs (20 atoms): 67 to 90 s each on 16 vCPUs (AMD EPYC).", "r²SCAN, HSE06, dielectric-dependent hybrid and spin–orbit levels of a strained layer in the DFT code, 2 runs (20 atoms): 104 to 147 s each on 16 vCPUs (AMD EPYC).", "r²SCAN relaxation of the superlattice (120 atoms): 165 s on 16 vCPUs (AMD EPYC)."]}